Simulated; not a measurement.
{"formula": "Sr5V3O12Br", "space_group": "P6_3/m", "property": "Bader charges", "method": {"name": "r²SCAN, with Bader's analysis of the density", "program": "our DFT code", "known_error": "In our tests on over 100 crystals, our DFT code's and VASP's mean charges of an element differed by 0.01 e in the median, and by about 0.3 e at most, in perchlorates, where our DFT code's match a calculation with all the electrons."}, "notes": ["A Bader charge is not an oxidation state: in a salt it's usually smaller, and in an alloy it also counts how the atoms share the space.", "Our own script averages the atoms' charges, and gives any maximum of the density on a bond between two like atoms of a non-metal or metalloid to those atoms.", "The remaining notes are on the crystal's structure and ground state.", "In our tests on thirteen oxides of pentavalent V, the gap in r²SCAN was from 13% narrower than the measured one to 30% wider, and more often wider."], "values": {"mean_charges_e": {"Sr": 1.66, "V": 2.23, "O": -1.18, "Br": -0.8}, "mean_basin_volumes_Å3": {"Sr": 17.2, "V": 7.5, "O": 16.3, "Br": 33.1}}, "structure": {"cell": {"a": 10.353, "c": 7.271}, "sites": [["Sr", "4f", "1/3", "2/3", 0.0035], ["Sr", "6h", 0.2611, 0.005, 0.25], ["V", "6h", 0.4103, 0.3744, 0.25], ["O", "6h", 0.1531, 0.6598, 0.25], ["O", "6h", 0.532, 0.1343, 0.25], ["O", "12i", 0.0964, 0.3568, 0.5627], ["Br", "2b", 0, 0, 0]], "relaxed_in": "r²SCAN", "starting_structure": "a calculated one from the Materials Project"}, "ground_state": {"method": "r²SCAN", "program": "our DFT code", "energy_above_hull_meV_per_atom": 0, "magnetic_order": "none"}, "run_times": {"this_property": ["Our DFT code, r²SCAN single point with Bader charges (42 atoms, 80 k-points): 22 s on 16 vCPUs (AMD EPYC)."]}}